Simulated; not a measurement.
{"formula": "C16H18Cl2N2Pd", "space_group": "P-1", "property": "refractive index and optical absorption", "method": {"name": "r²SCAN+rVV10 by independent particles, moved to HSE06's gap, without excitons, local fields, phonons or spin–orbit coupling", "program": "dft", "known_error": "In our tests on three crystals of molecules or rare-gas atoms the refractive index was 6 to 9% too high, partly because their relaxed cells are denser than the measured ones."}, "notes": ["If this gap lies between the filled and the empty d levels of Pd, excitations within that shell can absorb light far below it.", "The onsets rest on HSE06's gap, which is too narrow in such crystals, and leave out excitons, which lower a real edge and so take back much of that error, or reverse it. In our two tests, that gap lay 0.3 and 0.4 eV above the measured edge of absorption.", "Coordinates of k are in the reciprocal axes of the conventional cell.", "The remaining notes are on the crystal's structure and ground state.", "In a crystal of molecules, the gap in r²SCAN+rVV10 was typically 35 to 45% narrower than by G₀W₀ in our tests."], "structure": {"cell": {"a": 8.554, "b": 9.391, "c": 10.313, "alpha": 75.46, "beta": 77.09, "gamma": 82.33}, "sites": [["N", "2i", 0.188, 0.1299, 0.3586], ["N", "2i", 0.3126, 0.1371, 0.5646], ["H", "2i", 0.0419, 0.0216, 0.2886], ["H", "2i", 0.0798, 0.6115, 0.6972], ["H", "2i", 0.0676, 0.2054, 0.1947], ["H", "2i", 0.1185, 0.3937, 0.8841], ["H", "2i", 0.0924, 0.9366, 0.0843], ["H", "2i", 0.1313, 0.1126, -0.0236], ["H", "2i", 0.1184, 0.7336, 0.969], ["H", "2i", 0.2732, 0.96, -0.0377], ["H", "2i", 0.2547, 0.5056, 0.4514], ["H", "2i", 0.3212, 0.9459, 0.1949], ["H", "2i", 0.3311, 0.264, 0.0231], ["H", "2i", 0.3806, 0.5006, 0.6465], ["H", "2i", 0.3891, 0.6516, 0.0181], ["H", "2i", 0.4159, 0.0247, 0.7261], ["H", "2i", 0.4278, 0.4358, 0.2076], ["H", "2i", 0.4746, 0.2539, 0.782], ["H", "2i", 0.4483, 0.1834, 0.1482], ["H", "2i", 0.4801, 0.1188, -0.0029], ["Pd", "2i", 0.2513, 0.9637, 0.509], ["C", "2i", 0.0013, 0.5699, 0.136], ["C", "2i", 0.022, 0.4477, 0.2411], ["C", "2i", 0.1291, 0.1043, 0.2453], ["C", "2i", 0.1331, 0.6421, 0.0546], ["C", "2i", 0.1859, 1.0119, 0.0349], ["C", "2i", 0.1763, 0.3982, 0.2656], ["C", "2i", 0.2066, 0.2614, 0.3684], ["C", "2i", 0.2638, 0.0478, 0.1405], ["C", "2i", 0.272, 0.2696, 0.4848], ["C", "2i", 0.2932, 0.4013, 0.5136], ["C", "2i", 0.2863, 0.5953, 0.0815], ["C", "2i", 0.3081, 0.4748, 0.1877], ["C", "2i", 0.3642, 0.3978, 0.623], ["C", "2i", 0.3839, 0.1336, 0.668], ["C", "2i", 0.3879, 0.1598, 0.074], ["C", "2i", 0.4134, 0.2622, 0.699], ["Cl", "2i", 0.1684, 0.7803, 0.4341], ["Cl", "2i", 0.3283, 0.7893, 0.6913]], "relaxed_in": "r²SCAN+rVV10", "starting_structure": "a measured one from the Crystallography Open Database"}, "values": {"refractive_index_at_long_wavelengths": 1.84, "electronic_permittivity": 3.37, "refractive_index_at_589_nm": 1.9, "refractive_index_at_589_nm_by_polarisation": {"at 44° from a": 1.68, "at 31° from c": 1.97, "nearly perpendicular to the ac plane": 2.04}, "birefringence_at_long_wavelengths": 0.295, "birefringence_at_589_nm": 0.357, "abbe_number": 16, "onset_of_direct_absorption_at_1_per_μm_eV": 3.48, "onset_above_band_gap_eV": 0.1, "onset_of_direct_absorption_at_10_per_μm_eV": 3.54, "direct_absorption_at_589_nm_per_μm": 0, "efficiency_of_an_ideal_solar_cell_0.5_μm_thick_by_direct_absorption_percent": 1.4}, "ground_state": {"method": "r²SCAN+rVV10", "program": "dft", "energy_above_hull_meV_per_atom": 185, "magnetic_order": "none"}, "notes_on_the_results": {"notes": ["Every transition is moved up by 1.02 eV, which makes the least direct gap 3.38 eV, as in HSE06. That is also its band gap.", "The transition across r²SCAN+rVV10's least direct gap, at the zone-boundary point k = (0, 0, 0.5), is forbidden or nearly so: its Kane energy 2|p|²/m is under 0.01 eV. The first transition at that point whose mean Kane energy is 1 eV or more lies 1.38 eV higher.", "Some polarisation reaches 1 per μm at 3.47 eV, and at 3.58 eV all of them do, a spread of 0.11 eV. The first polarisation lies at 29° from a and the last at 30° from c, 72° apart.", "Up to 10 eV, the mean ε₂, smoothed by 0.1 eV, has 5 peaks, of which the lowest in energy and the most prominent are 2.2 at 3.7 eV, 3.3 at 4.8 eV, 5.5 at 6.0 eV and 1.3 at 7.3 eV.", "The remaining notes are on the crystal's structure and ground state.", "Its volume ends 7% smaller and its cell's c ends 6% shorter than in the measured structure from which it began. The calculation leaves out thermal and zero-point expansion."]}, "run_times": {"this_property": ["HSE06 single point with band energies (78 atoms, 12 k-points, bands at 6 k-points): 99 s on 32 vCPUs (Intel Xeon).", "r²SCAN+rVV10 single point with independent-particle optics (78 atoms, 32 k-points, 322 bands, k·p interpolation between the k-points): 3.2 min on 16 vCPUs (Intel Xeon).", "r²SCAN+rVV10 single point with independent-particle optics (78 atoms, 32 k-points, 1 k-point for the optics, 111 empty bands): 35 s on 16 vCPUs (AMD EPYC).", "Together these used 1.9 vCPU-hours."]}}